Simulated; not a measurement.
{"formula": "HoTaO4", "space_group": "C2/c", "property": "band gap", "method": {"name": "HSE06, without phonons or spin–orbit coupling, but for the values that name the coupling", "program": "our DFT code"}, "notes": ["Real 4f levels can lie within the gap, and absorb light below it.", "Coordinates of k are in the reciprocal axes of the conventional cell.", "The remaining notes are on the crystal's structure and ground state.", "Ho is calculated as trivalent, with its 4f electrons held in the core, so their moment and levels are left out. Its PAW file is pslibrary's, regenerated with an added f projector that was set by agreement with VASP.", "The ground state's values with spin–orbit coupling are our DFT code's without it, plus the changes that VASP finds in r²SCAN, since our DFT code can't add it with our PAW files that hold 4f electrons in the core."], "structure": {"cell": {"a": 6.963, "b": 10.901, "c": 5.048, "beta": 130.83}, "sites": [["Ho", "4e", 0, 0.1312, 0.25], ["Ta", "4e", 0, 0.6026, 0.25], ["O", "8f", 0.1587, 0.2894, 0.6604], ["O", "8f", 0.2442, 0.4687, 0.2133]], "relaxed_in": "r²SCAN", "starting_structure": "a calculated one from the Materials Project"}, "values": {"band_gap_eV": 5.75, "gap_type": "indirect", "valence_top_at": "Γ", "conduction_bottom_at": "zone-boundary point k = (0, 1, 0)", "least_direct_gap_eV": 5.91, "least_direct_gap_at": "zone-boundary point k = (0, 1, 0)", "band_gap_with_spin_orbit_eV": 5.71, "least_direct_gap_with_spin_orbit_eV": 5.87}, "ground_state": {"method": "r²SCAN", "program": "our DFT code", "energy_above_hull_meV_per_atom": 0, "band_gap_eV": 4.66, "band_gap_with_spin_orbit_eV": 4.62, "magnetic_order_without_4f_moments": "none"}, "notes_on_the_results": {"notes": ["The gap with spin–orbit coupling is HSE06's, less the 0.04 eV that the coupling takes from the gap in VASP's r²SCAN on this structure. That is only an estimate. The least direct gap with it is estimated in the same way. The coupling can't be added in our DFT code, since our PAW files with 4f electrons in the core are only scalar-relativistic."], "on_the_method": {"known_error": "In our tests on 35 oxides of early transition metals to which it gave over 4 eV, HSE06's gap was always wider than the measured one, mostly an edge of absorption, by 1.0 eV on average."}}, "run_times": {"this_property": ["Our DFT code, HSE06 single point with band energies (12 atoms, 45 k-points, bands at 8 k-points): 41 s on 16 vCPUs (AMD EPYC)."]}}